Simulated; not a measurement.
{"formula": "CdAl4As4Se", "space_group": "R3m", "property": "point defect", "of": {"defect": "interstitial H"}, "method": {"name": "r²SCAN supercell at one k-point, searched from several starting structures in PBEsol, corrected for its size, and set against HSE06's band edges", "program": "VASP 6.6.1, with our DFT code for the band edges and the permittivity, and pydefect 0.10.1 for the correction", "known_error": "Hydrogen's levels were 0.07 eV from measured ones on average in eight semiconductors; formation energies were 0.5 eV off for Schottky and Frenkel pairs, nearly all in halides, and a like calculation of neutral oxygen vacancies was 0.8 eV off."}, "notes": ["Charges from +1 to −1 were calculated, in a supercell of 70 atoms whose images lie 10.7 Å apart. There, at one mean-value k-point, away from Γ, VASP relaxed eleven defect structures with PBEsol, and then, with r²SCAN, the best at each charge that the defect held. A relaxation stops, often at its first step in the second functional, once it is predicted to gain under 4 meV more in the first or 8 meV in the second, and that gain is counted. One that runs out of steps may have up to 50 meV left. The size correction (after Kumagai and Oba) uses a static permittivity of 10.2 to 10.5 by axis.", "H₂ is taken as no richer than at 1000 K and 1 bar, and all else is at 0 K.", "Only its likeliest places were calculated, so a lower one may have been missed. Only the nearest neighbours are listed, so longer bonds may be left out.", "The remaining notes are on the crystal's structure and ground state.", "The gap in r²SCAN is typically 20 to 30% too narrow, by our tests."], "structure": {"cell": {"a": 4.05, "c": 50.354}, "sites": [["Cd", "3a", 0, 0, 0], ["Al", "3a", 0, 0, 0.1964], ["Al", "3a", 0, 0, 0.4], ["Al", "3a", 0, 0, 0.5944], ["Al", "3a", 0, 0, 0.7982], ["As", "3a", 0, 0, 0.0512], ["As", "3a", 0, 0, 0.2455], ["As", "3a", 0, 0, 0.4491], ["As", "3a", 0, 0, 0.8473], ["Se", "3a", 0, 0, 0.642]], "relaxed_in": "r²SCAN", "starting_structure": "a calculated one, made by putting other elements into a structure from the Materials Project or the Crystallography Open Database and relaxing it with the learned potential PET-OMat"}, "values": {"host_band_gap_eV": 2.24, "stable_charges": [1, -1], "transition_levels": [{"charges": "+1/-1", "above_valence_band_eV": 1.13, "below_conduction_band_eV": 1.11}], "formation_energy_with_fermi_level_at_valence_band_top_eV": {"+1": 0.7, "0": 2.76, "-1": 2.96}, "formation_energy_with_fermi_level_in_mid_gap_eV": 1.82, "growth_for_these_energies": {"favours_the_defect": "most", "chemical_potentials_from_elements_at_0_K_eV": {"H": -0.71}, "in_equilibrium_with": ["H₂ gas at 1000 K and 1 bar"]}}, "ground_state": {"method": "r²SCAN", "program": "our DFT code", "energy_above_hull_meV_per_atom": 11, "magnetic_order": "none"}, "notes_on_the_results": {"notes": ["Aligned by the mean electrostatic potential, HSE06's valence-band top lies 0.24 eV below r²SCAN's, and its conduction-band bottom 0.07 eV above r²SCAN's, whose gap is 1.93 eV with the supercell's settings. Unless it is said below, a deep level stays put while those edges move, so its depth changes by that edge's shift.", "The level (+1/−1) takes more than one electron at once (negative U), and there the charge 0 lies 0.93 eV higher.", "At a charge of +1, it has 1 As at 1.56 Å, and one Cd atom has moved 0.8 Å away from it. At a charge of −1, it has 2 Al at 1.73 to 2.09 Å."]}, "run_times": {"this_property": ["Our DFT code, r²SCAN single point (10 atoms, 49 k-points): 10 s on 4 vCPUs (AMD EPYC).", "Our DFT code, HSE06 single point with band energies (10 atoms, 49 k-points, bands at 1 k-point): 46 s on 16 vCPUs (AMD EPYC).", "Our DFT code, r²SCAN single point with band energies (10 atoms, 100 k-points, bands at 4 k-points): 12 s on 4 vCPUs (AMD EPYC).", "Our DFT code, r²SCAN DFPT Γ-point phonons, permittivity and Born charges with their ground state (10 atoms, 100 k-points, 675-point k-mesh for the density and further k-points of its own for the field's response): 54 s on 16 vCPUs (AMD EPYC).", "pydefect, finite-size charge corrections, 11 runs: 2 to 3 s each on 4 vCPUs (Intel Xeon), summing to 26 s.", "Its runs, timed or not, include those on the perfect crystal, and any on an element, but not those behind its hull of competing phases."]}}